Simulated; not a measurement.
{"formula": "CsH2PO2", "space_group": "Pnma", "property": "core-level binding energy in X-ray photoemission", "of": {"line": "Cs 3d5/2"}, "method": {"name": "HSE06 without the valence electrons' spin–orbit coupling, with a core electron taken out of one atom in a supercell of 48 atoms, and the valence electrons relaxed (ΔSCF)", "program": "dft", "known_error": "In our tests without moments, this calculation in HSE06 put 15 measured lines of elements past Ti too low by 0.4 to 2.8 eV, and in our runs it put the 3d lines of Ba and Cs about 5 eV below estimates that add r²SCAN's shift to the metal's measured line, so only differences between one element's crystals should be set against measurements."}, "notes": ["The hole leaves the supercell charged. The DFT code adds 0.94 eV for its periodic images, with the electrons' permittivity of 2.2 to 2.4 that it gives in r²SCAN.", "Counted from the valence band's top, an energy tells as much of that top as of the atom's charge, and a spectrum that is counted from the Fermi level would lie higher.", "The energies are the calculation's own, with no measured line to set their scale. In the supercell, the DFT code's search for a lower state of the electrons was off. Satellites, vibrations and surfaces are left out.", "The remaining notes are on the crystal's structure and ground state.", "The gap in r²SCAN is typically 20 to 30% too narrow, by our tests."], "structure": {"cell": {"a": 8.386, "b": 6.719, "c": 7.878}, "sites": [["Cs", "4c", 0.1317, 0.25, 0.1393], ["H", "4c", 0.2456, 0.25, 0.551], ["H", "4c", 0.4833, 0.25, 0.9424], ["P", "4c", 0.1167, 0.25, 0.6693], ["O", "8d", 0.1194, 0.057, 0.766]], "relaxed_in": "r²SCAN", "starting_structure": "a measured one from the Crystallography Open Database"}, "values": {"binding_energy_from_the_valence_band_top_eV": 717.9, "counted_from": "the valence band's top"}, "ground_state": {"method": "r²SCAN", "program": "dft", "energy_above_hull_meV_per_atom": 41, "magnetic_order": "none"}, "notes_on_the_results": {"notes": ["The same calculation in plain r²SCAN gives 721.65 eV. Part of that difference is the core's own, and alike in all of the element's crystals."]}, "run_times": {"this_property": ["HSE06 single point (24 atoms, 18 k-points): 19 s on 16 vCPUs (AMD EPYC).", "r²SCAN DFPT permittivity and Born charges with their ground state (24 atoms, 24 k-points, further k-points of its own for the field's response): 8 s on 16 vCPUs (AMD EPYC).", "pydefect, image-charge correction: 2 s on 4 vCPUs (AMD EPYC).", "HSE06 ΔSCF core-level binding energy from a ground state and a spin-polarised core-hole run (48 atoms, 9 k-points): 18 min on 16 vCPUs (AMD EPYC).", "r²SCAN single point (24 atoms, 18 k-points): 10 s on 4 vCPUs (AMD EPYC).", "r²SCAN ΔSCF core-level binding energy from a ground state and a spin-polarised core-hole run (48 atoms, 9 k-points): 40 s on 16 vCPUs (AMD EPYC).", "Together these used 5.1 vCPU-hours."]}}